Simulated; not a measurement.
{"formula": "WMoO6", "space_group": "Amm2", "property": "Seebeck coefficient against doping and temperature", "of": {"carriers": "electrons"}, "method": {"name": "Boltzmann equation at a constant relaxation time, on HSE06's bands with spin–orbit coupling, as our own script fitted them to its levels and r²SCAN's", "program": "The DFT code and BoltzTraP2 26.3.1"}, "notes": ["BoltzTraP2 interpolated the bands from 588 k-points that symmetry leaves distinct, and misses further points near the edges by about 1 meV.", "Each mass is that of one parabolic band with as many electrons and the same conductivity or Seebeck coefficient.", "The values without an axis are for grains of all orientations side by side.", "While one sign of carrier conducts, the coefficient depends on how the relaxation time changes with energy, and not on its length. The second set of values has scattering in proportion to the density of states, which in doped crystals missed measurements by more, nearly always falling short, and sometimes had the wrong sign.", "The highest power factor is sought among the dopings of 10¹⁷ to 10²¹ per cm³ that give the coefficient the carriers' own sign, and leave the Fermi level within 0.5 eV of the gap.", "Doping only moves the Fermi level in the static crystal's bands, which is crude at 10²¹ per cm³. Phonon drag and polarons are left out, and whether the crystal can be so doped or so heated isn't calculated.", "The remaining notes are on the crystal's structure and ground state.", "The gap in r²SCAN is typically 20 to 30% too narrow, by our tests."], "caution": "Some of these results are doubtful; see the notes after them.", "values": {"net_doping_per_cm3": [1e+18, 1e+19, 1e+20, 1e+21], "seebeck_coefficient_microvolt_per_K": {"300 K": [-503, -317, -181, -49], "600 K": [-648, -451, -263, -90], "900 K": [-700, -502, -307, -121]}, "seebeck_coefficient_with_scattering_by_density_of_states_microvolt_per_K": {"300 K": [-376, -189, -65, -41], "600 K": [-528, -334, -172, -76], "900 K": [-620, -424, -241, -102]}, "seebeck_coefficient_by_axis_microvolt_per_K": {"a": {"300 K": [-503, -316, -178, -48], "600 K": [-646, -449, -260, -89], "900 K": [-698, -500, -305, -119]}, "b": {"300 K": [-499, -315, -186, -49], "600 K": [-651, -454, -266, -92], "900 K": [-703, -505, -310, -123]}, "c": {"300 K": [-504, -320, -189, -50], "600 K": [-654, -457, -268, -92], "900 K": [-705, -507, -311, -124]}}, "conductivity_over_relaxation_time_1e18_per_ohm_m_s": {"300 K": [0.054, 0.53, 5.2, 50], "600 K": [0.051, 0.51, 5.1, 49], "900 K": [0.05, 0.5, 5.0, 48]}, "conductivity_over_relaxation_time_by_axis_1e18_per_ohm_m_s": {"a": {"300 K": [0.1, 1.0, 10, 95], "600 K": [0.1, 0.99, 9.8, 93], "900 K": [0.096, 0.96, 9.5, 91]}, "b": {"300 K": [0.028, 0.28, 2.7, 27], "600 K": [0.027, 0.27, 2.7, 27], "900 K": [0.027, 0.27, 2.7, 26]}, "c": {"300 K": [0.028, 0.27, 2.7, 28], "600 K": [0.028, 0.28, 2.8, 28], "900 K": [0.028, 0.28, 2.8, 27]}}, "fermi_level_above_the_conduction_band_bottom_eV": {"300 K": [-0.07, 0.0, 0.08, 0.24], "600 K": [-0.22, -0.1, 0.03, 0.23], "900 K": [-0.4, -0.22, -0.04, 0.22]}, "conductivity_mass_in_electron_masses": {"300 K": [0.53, 0.53, 0.54, 0.56], "600 K": [0.55, 0.55, 0.55, 0.57], "900 K": [0.56, 0.56, 0.56, 0.59]}, "seebeck_mass_in_electron_masses": {"300 K": [1.1, 1.2, 1.7, 1.6], "600 K": [1.7, 1.7, 1.8, 1.6], "900 K": [1.7, 1.7, 1.7, 1.5]}, "highest_power_factor_over_relaxation_time_1e10_W_per_m_K2_s": {"300 K": 22, "600 K": 49, "900 K": 75}, "doping_at_that_power_factor_per_cm3": {"300 K": 3e+20, "600 K": 4e+20, "900 K": 6e+20}, "seebeck_coefficient_at_that_power_factor_microvolt_per_K": {"300 K": -125, "600 K": -154, "900 K": -162}, "gap_of_these_bands_eV": 2.67}, "structure": {"cell": {"a": 7.364, "b": 5.512, "c": 5.559}, "sites": [["W", "2a", 0, 0, 0], ["Mo", "2b", 0.5, 0, 0.1482], ["O", "4c", 0.2509, 0, 0.0693], ["O", "4d", 0, 0.2455, 0.7965], ["O", "4e", 0.5, 0.2443, 0.3425]], "relaxed_in": "r²SCAN", "starting_structure": "a calculated one from the Materials Project"}, "ground_state": {"method": "r²SCAN", "program": "dft", "energy_above_hull_meV_per_atom": 7, "magnetic_order": "none"}, "notes_on_the_results": {"notes": ["The bands are r²SCAN's, corrected by a fit to HSE06's own levels at 51 k-points. Near the edges the fit misses a point that is left out of it by about 2 meV, on average.", "The bands have a gap of 2.67 eV, against a gap of 1.79 eV in r²SCAN with spin–orbit coupling.", "Within 0.3 eV of their bottom, the conduction bands have minima at Γ (one valley) and at Γ (one valley, 0.22 eV higher)."], "on_the_method": {"known_error": "In our only tests with gaps over 1 eV in r²SCAN, on three oxides and TiCoSb, whose gaps reach 2.2 eV, it fell short of all 14 measured coefficients, typically by a third."}}, "run_times": {"this_property": ["r²SCAN+SOC single point with band energies, 5 runs (8 atoms, 72 k-points): from 15 s (bands at 80 k-points) to 22 s (bands at 147 k-points) on 16 vCPUs (AMD EPYC), summing to 97 s.", "r²SCAN+SOC single point with band energies (8 atoms, 72 k-points, bands at 18 k-points): 20 s on 4 vCPUs (AMD EPYC).", "Gaussian-process model of a hybrid's correction to the bands, 3 runs: 2 to 3 s each on 4 vCPUs (AMD EPYC), summing to 8 s.", "HSE06+SOC single point with band energies, 2 runs (8 atoms, 75 k-points, light settings): 79 s (bands at 15 k-points) and 85 s (bands at 18 k-points) on 16 vCPUs (AMD EPYC).", "BoltzTraP2, band interpolation and Boltzmann transport (8 atoms, 18 bands, 588 irreducible k-points): 12 s on 4 vCPUs (AMD EPYC).", "BoltzTraP2, band interpolation and search for valleys (8 atoms, 18 bands, 588 irreducible k-points): 8 s on 4 vCPUs (AMD EPYC).", "Together these used 73 vCPU-minutes."]}}